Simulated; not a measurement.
{"formula": "C20H20I3N4O2Re", "space_group": "P-1", "property": "refractive index and optical absorption", "method": {"name": "r²SCAN+rVV10 by independent particles, moved to HSE06's gap, without excitons, local fields, phonons or spin–orbit coupling", "program": "dft", "known_error": "In our tests on three crystals of molecules or rare-gas atoms the refractive index was 6 to 9% too high, partly because their relaxed cells are denser than the measured ones."}, "notes": ["If p, d or f levels of Re and I form a band edge, spin–orbit coupling mixes them, which can brighten a weak or forbidden transition, though not one that parity forbids, and can shrink the spread between polarisations.", "The onsets rest on HSE06's gap, which is too narrow in such crystals, and leave out excitons, which lower a real edge and so take back much of that error, or reverse it. In our two tests, that gap lay 0.3 and 0.4 eV above the measured edge of absorption.", "Coordinates of k are in the reciprocal axes of the conventional cell."], "caution": "Some of these results are doubtful; see the notes after them.", "values": {"refractive_index_at_long_wavelengths": 1.99, "electronic_permittivity": 3.95, "refractive_index_at_589_nm": 2.14, "refractive_index_at_589_nm_by_polarisation": {"at 40° from a": 1.93, "at 51° from a": 2.0, "at 37° from c": 2.45}, "birefringence_at_long_wavelengths": 0.375, "birefringence_at_589_nm": 0.52, "abbe_number": null, "onset_of_direct_absorption_at_1_per_μm_eV": 2.74, "onset_above_band_gap_eV": 0.06, "onset_of_direct_absorption_at_10_per_μm_eV": 3.28, "direct_absorption_at_589_nm_per_μm": 0, "efficiency_of_an_ideal_solar_cell_0.5_μm_thick_by_direct_absorption_percent": 4.8}, "structure": {"cell": {"a": 7.957, "b": 8.95, "c": 9.313, "alpha": 91.8, "beta": 102.1, "gamma": 104.22}, "sites": [["N", "2i", 0.0565, 0.9366, 0.2206], ["N", "2i", 0.105, 0.8255, 0.9195], ["H", "2i", 0.0273, 0.5441, 0.2214], ["H", "2i", 0.1262, 0.3165, 0.5615], ["H", "2i", 0.138, 0.3373, 0.1237], ["H", "2i", 0.1522, 0.8231, 0.621], ["H", "2i", 0.1774, 0.2358, 0.8167], ["H", "2i", 0.2922, 0.1071, 0.2789], ["H", "2i", 0.2995, 0.5099, 0.7746], ["H", "2i", 0.3628, 0.0433, 0.5385], ["H", "2i", 0.3554, 0.9726, 0.9532], ["H", "2i", 0.4935, 0.7745, 0.8677], ["Re", "1a", 0, 0, 0], ["C", "2i", 0.0001, 0.6826, 0.8704], ["C", "2i", 0.0281, 0.2232, 0.5921], ["C", "2i", 0.0586, 0.1798, 0.7344], ["C", "2i", 0.0648, 0.5678, 0.8163], ["C", "2i", 0.1253, 0.855, 0.509], ["C", "2i", 0.2049, 0.0137, 0.3195], ["C", "2i", 0.2429, 0.976, 0.4634], ["C", "2i", 0.2435, 0.5981, 0.8133], ["C", "2i", 0.2785, 0.8556, 0.9145], ["C", "2i", 0.3519, 0.7452, 0.8637], ["O", "2i", 0.2117, 0.1316, 0.0341], ["I", "1h", 0.5, 0.5, 0.5], ["I", "2i", 0.4292, 0.6755, 0.2423]], "relaxed_in": "r²SCAN+rVV10", "starting_structure": "a measured one from the Crystallography Open Database"}, "ground_state": {"method": "r²SCAN+rVV10", "program": "dft", "energy_above_hull_meV_per_atom": 229, "magnetic_order": "none"}, "notes_on_the_results": {"notes": ["Every transition is moved up by 0.76 eV, which makes the least direct gap 2.74 eV, as in HSE06. The band gap in HSE06 is 2.69 eV, and without phonons nothing is absorbed between the two.", "The transition across r²SCAN+rVV10's least direct gap, at a point near k = (0.2, 0.17, 0.05), is weak: its Kane energy 2|p|²/m is 0.15 eV, as a mean over polarisations. The first transition at that point whose mean Kane energy is 1 eV or more lies 0.58 eV higher.", "Some polarisation reaches 1 per μm at 2.74 eV, but from 2.92 to 3.22 eV none does, and only at 3.72 eV do they all. The first polarisation lies at 28° from b and the last at 40° from a, 85° apart. In between, the strongest absorption falls back to 0.00 per μm, at 3.04 eV.", "Up to 10 eV, the mean ε₂, smoothed by 0.1 eV, has 5 peaks, of which the lowest in energy and the most prominent are 12 at 3.7 eV, 5.9 at 5.7 eV, 2.4 at 7.9 eV and 2.9 at 8.7 eV.", "The mean index rises by 0.1815 from 656 to 486 nm, for an Abbe number of 6.3, which doesn't count, since the crystal absorbs at or near those wavelengths.", "Sunlight (AM1.5G) offers 4.1 mA/cm² above the band gap of 2.69 eV, of which a film 500 nm thick on a mirror, with no reflection at its front, absorbs 2.2 by direct transitions. With only the radiative loss of a perfect absorber with that gap, a film's efficiency would be 4.8%.", "A weaker band lies below the main absorption, and the onset at 1 per μm may be either's.", "The remaining notes are on the crystal's structure and ground state.", "In our tests on crystals of molecules, so narrow a gap in r²SCAN+rVV10 was typically 25 to 40% narrower than HSE06's."]}, "run_times": {"this_property": ["HSE06 single point with band energies (50 atoms, 18 k-points, bands at 7 k-points): 33 s on 32 vCPUs (Intel Xeon).", "r²SCAN+rVV10 single point with independent-particle optics (50 atoms, 36 k-points, 243 bands, k·p interpolation between the k-points): 69 s on 16 vCPUs (Intel Xeon).", "r²SCAN+rVV10 single point with independent-particle optics (50 atoms, 36 k-points, 1 k-point for the optics, 74 empty bands): 31 s on 16 vCPUs (AMD EPYC).", "Together these used 44 vCPU-minutes."]}}